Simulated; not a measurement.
{"what": "The passage of one Cd atom through monolayer 1H-WS₂ with O in place of one S of the upper face.", "series": ["Metals through monolayer 1H-WS₂ with O in place of one S of the upper face (the metal changes)", "Cd through openings in monolayer 1H-WS₂ (the opening changes)", "Cd through sheets with O in place of one chalcogen of the upper face (the sheet changes)"], "method": "Plane-wave PAW DFT in our DFT code, with a smooth cutoff about 540 eV, Gaussian smearing of 0.01 eV, a dipole correction and a search for lower electronic states at each minimum and top. Structures, and every value that names no other method, are from r²SCAN+rVV10 on Γ alone, at its own lattice constant. The values of HSE06+rVV10, rev-vdW-DF2, RPBE are single points at those structures, and not their own minima or saddles. HSE06's rVV10 has our DFT code's own fitted damping. RPBE has no dispersion. Each value under energies includes the change that r²SCAN+rVV10 gave on a Γ-centred 3×3 k-mesh. The periodic cell is neutral, with one guest, and the sheet free-standing, with no substrate, metal film or field. Energies are static, with no zero-point or thermal terms, and with collinear spin and no spin–orbit coupling.", "search": "The learned potential PET-MAD-S 1.6 proposed the structures: it dropped the atom on up to ten spots of each face (or of one, where they're alike) and put it at 16 random places in the sheet, all within 2.4 Å of the defect's middle, and relaxed 13 ways through, of which 3 had their minima relaxed in DFT. The minima and tops given here were then relaxed in r²SCAN+rVV10, with every atom free and the cell fixed, the tops by a climbing elastic band. The atom was also dropped into the widest channel in r²SCAN+rVV10 itself. The path is the lowest over all those hops, which may be joined through copies by symmetry. Hops that looked far lower than the highest weren't climbed. No path was tried on which the atom stays behind in place of one of the sheet's, so a lower route may exist.", "lab_check": "The barriers are unchecked, as we found no measured one for a metal's passage through a known opening. Against related measurements, mostly on supported sheets or bulk crystals, r²SCAN+rVV10 missed two of our marks. Taking a top under the free atom's energy plus 0.3 eV as passable, it gave 4 of 5 reported outcomes (3 of them inferred with DFT's help), but not the only one that was blocked, Au at bilayer silica. For K on graphene it gave a binding 46% (0.46 eV) stronger, and a height just over 7% lower, than those on graphite, against marks of 25% and 7%. It met our marks on 6 bond lengths in graphene's holes (1.2% off on average; 4 are EXAFS fits of N-doped carbon powders) and on adatoms' sites and magnetism (5 of 6 right, but not Co's site).", "known_errors": "The search can miss a lower path or minimum. A second one, with other random starts and twice the effort, moved 5 of 58 random cases' barriers by over 0.1 eV: one down by 0.4 eV (53%), and four up by 8 to 14%. Another learned potential led DFT to a barrier over 0.1 eV lower in 2 of 27 (by 4 to 5%), and to such a deeper minimum in 1 of 28 (by 7% of its binding). Cells about twice as large moved 10 barriers by 0.05 eV on average (1.5% of their mean, but 45% of the smallest), and their binding energies by up to 7%, though the cases that depend most on the k-mesh weren't among them. In 4 cases VASP, on the same structures, differed by up to 0.02 eV in the barrier (at most 8%) and up to 0.13 eV in the binding energy (29% of that one).", "definitions": "A minimum counts if the guest has pulled none of the sheet's atoms from its place and lies within 3.2 Å of the defect's axis, or else only where no other was found. A landing is the lowest such one that an atom dropped from that side relaxed into, which can lie within the sheet, or at which the proposed paths stopped at over 2.1 Å from the middle on that side, if the way from there has the same top. A barrier is the path's top over that landing, so it leaves out the energy to get away again afterwards. The binding energy is the free atom's and the empty sheet's, less that of the deepest minimum that counts, which needn't lie on the path. A height is over the sheet's middle plane, as that lies about the atom. The solid metal is hcp Cd.", "empty_sheet": {"cell": "W27S53O1", "unstrained_lattice_constant_A": 3.17, "faces_are_alike": false, "widest_straight_channel_radius_to_the_nuclei_A": 1.78, "cell_moment_muB": {"r²SCAN+rVV10": 0.0, "HSE06+rVV10": 0.0, "rev-vdW-DF2": 0.0, "RPBE": 0.0}, "highest_filled_and_lowest_empty_level_from_the_upper_vacuum_eV": {"r²SCAN+rVV10": [-5.95, -4.04], "HSE06+rVV10": [-6.23, -3.89]}, "about": "This is the lowest form that was found from starts near the plain cut. One whose atoms have hopped to other sites could be lower.", "largest_move_as_the_opening_relaxed_A": 0.17}, "free_atom_moment_muB": {"r²SCAN+rVV10": 0.0, "HSE06+rVV10": 0.0, "rev-vdW-DF2": 0.0, "RPBE": 0.0}, "energies": {"barrier_from_above_eV": {"r²SCAN+rVV10": 8.34, "HSE06+rVV10": 8.05, "rev-vdW-DF2": 8.67, "RPBE": 9.25}, "barrier_from_below_eV": {"r²SCAN+rVV10": 8.16, "HSE06+rVV10": 7.91, "rev-vdW-DF2": 8.56, "RPBE": 9.33}, "binding_energy_eV": {"r²SCAN+rVV10": 0.38, "HSE06+rVV10": 0.35, "rev-vdW-DF2": 0.27, "RPBE": -0.23}, "top_over_the_free_atom_eV": {"r²SCAN+rVV10": 7.95, "HSE06+rVV10": 7.69, "rev-vdW-DF2": 8.4, "RPBE": 9.48}, "deepest_minimum_over_the_solid_metal_eV": {"r²SCAN+rVV10": 0.95}, "top_over_the_solid_metal_eV": {"r²SCAN+rVV10": 9.28}, "deepest_minimum_over_an_adatom_on_the_perfect_sheet_eV": {"r²SCAN+rVV10": -0.17, "HSE06+rVV10": -0.13, "rev-vdW-DF2": -0.11, "RPBE": 0.08}, "top_over_an_adatom_on_the_perfect_sheet_eV": {"r²SCAN+rVV10": 8.17, "HSE06+rVV10": 7.92, "rev-vdW-DF2": 8.56, "RPBE": 9.33}}, "agreement": {"barrier_from_above": "The 4 functionals span 1.20 eV (14% of r²SCAN+rVV10's value), and agree on the sign.", "binding_energy": "The 4 functionals span 0.61 eV (161% of r²SCAN+rVV10's value), and differ in sign.", "top_over_the_free_atom": "The 4 functionals span 1.79 eV (23% of r²SCAN+rVV10's value), and agree on the sign."}, "rates": {"about": "log₁₀ of the passages a second of an atom at the upper landing, by Arrhenius's law with an assumed, and not calculated, attempt frequency of 10¹³ per second. It leaves out getting away on the far side, and the atom's leaving by easier ways.", "at_100_C": {"r²SCAN+rVV10": -99.6, "HSE06+rVV10": -95.7, "rev-vdW-DF2": -104.1, "RPBE": -111.9, "spread_in_decades": 16.2}, "at_400_C": {"r²SCAN+rVV10": -49.4, "HSE06+rVV10": -47.3, "rev-vdW-DF2": -51.9, "RPBE": -56.3, "spread_in_decades": 9.0}}, "landing_from_above": {"height_A": 3.76, "nearest_neighbours_A": {"O": [2.67]}, "guest_hirshfeld_moment_muB": 0.0, "guest_bader_charge_e": 0.16, "largest_move_of_a_sheet_atom_A": 0.01, "cell_moment_muB": {"r²SCAN+rVV10": 0.0, "HSE06+rVV10": 0.0, "rev-vdW-DF2": 0.0, "RPBE": 0.0}, "highest_filled_and_lowest_empty_level_from_the_upper_vacuum_eV": {"r²SCAN+rVV10": [-5.47, -4.08], "HSE06+rVV10": [-5.62, -3.92]}}, "landing_from_below": {"height_A": -4.54, "nearest_neighbours_A": {"S": [3.45, 3.45, 3.58]}, "guest_hirshfeld_moment_muB": 0.0, "guest_bader_charge_e": 0.08, "largest_move_of_a_sheet_atom_A": 0.01, "cell_moment_muB": {"r²SCAN+rVV10": 0.0, "HSE06+rVV10": 0.0, "rev-vdW-DF2": 0.0, "RPBE": 0.0}, "highest_filled_and_lowest_empty_level_from_the_upper_vacuum_eV": {"r²SCAN+rVV10": [-5.61, -4.04], "HSE06+rVV10": [-5.78, -3.9]}}, "top_of_the_path": {"height_A": -0.05, "nearest_neighbours_A": {"O": [2.1], "S": [2.44], "W": [2.44, 2.64, 2.86, 2.95]}, "guest_hirshfeld_moment_muB": 0.0, "guest_bader_charge_e": 0.53, "sheet_bonds_opened": ["O–W from 2.06 to 4.27 Å", "S–W from 2.41 to 4.45 Å"], "sheet_bonds_made": ["S–W from 4.07 to 2.50 Å", "S–W from 4.02 to 2.49 Å"], "largest_move_of_a_sheet_atom_A": 1.69, "cell_moment_muB": {"r²SCAN+rVV10": 0.0, "HSE06+rVV10": 0.0, "rev-vdW-DF2": 0.0, "RPBE": 0.0}, "highest_filled_and_lowest_empty_level_from_the_upper_vacuum_eV": {"r²SCAN+rVV10": [-5.42, -4.6], "HSE06+rVV10": [-5.67, -4.48]}, "energy_of_bending_the_sheet_alone_eV": 8.43}, "path": {"about": "From above to below, in r²SCAN+rVV10, without the finer mesh. Energies count from the landing from above, and the images' include the smearing's entropy.", "steps": [{"minimum_eV": 0.0, "height_A": 3.76, "nearest_neighbours_A": {"O": [2.67]}}, {"hop": "climbed", "top_eV": 8.28, "images_height_A": [3.76, 2.97, 2.33, 1.24, -0.05, -1.29, -2.84, -3.38, -4.54], "images_eV": [0.0, 1.54, 5.82, 7.87, 8.28, 7.74, 6.68, 3.12, 0.18], "images_cell_moment_muB": [0, 0, 0, 0, 0, 0, 0, 0, 0]}, {"minimum_eV": 0.18, "height_A": -4.54, "nearest_neighbours_A": {"S": [3.45, 3.45, 3.58]}}], "crosses_this_far_from_the_axis_A": 1.1, "higher_paths_tops_eV": [8.5, 8.85]}, "structures": {"about": "Cartesian positions in Å, from r²SCAN+rVV10, of the guest and of 24 of the sheet's atoms about its way.", "cell": [[14.265, 8.236, 0.0], [-14.265, 8.236, 0.0], [0.0, 0.0, 17.0]], "empty": ["W 3.15 -1.82 -0.02", "W 1.52 0.88 -0.08", "S 3.10 0.01 1.53", "S 3.17 0.01 -1.59", "W 4.74 0.92 0.00", "W -1.52 0.88 -0.08", "O 0.00 0.00 1.01", "S 0.00 0.00 -1.73", "S -1.55 2.68 1.53", "S -1.60 2.74 -1.59", "W 0.00 3.64 -0.02", "S 1.55 2.68 1.53", "S 1.60 2.74 -1.59", "W 3.16 3.64 0.00", "S 4.74 2.74 1.57", "W -3.15 -1.82 -0.02", "S -1.54 -2.68 1.53", "S -1.57 -2.75 -1.59", "W 1.58 -4.56 0.00", "W 0.00 -1.76 -0.08", "S 1.54 -2.68 1.53", "S 1.57 -2.75 -1.59", "S -3.10 0.01 1.53", "S -3.17 0.01 -1.59"], "landing_from_above": ["Cd 0.02 0.00 3.68", "W 3.15 -1.82 -0.02", "W 1.53 0.88 -0.08", "S 3.09 0.01 1.54", "S 3.17 0.01 -1.59", "W 4.74 0.92 0.00", "W -1.53 0.88 -0.08", "O 0.00 0.00 1.00", "S 0.00 0.00 -1.73", "S -1.55 2.67 1.54", "S -1.60 2.74 -1.59", "W 0.00 3.64 -0.02", "S 1.55 2.67 1.54", "S 1.60 2.74 -1.59", "W 3.16 3.64 0.00", "S 4.74 2.74 1.57", "W -3.15 -1.82 -0.02", "S -1.54 -2.68 1.54", "S -1.58 -2.75 -1.59", "W 1.57 -4.56 0.00", "W 0.00 -1.76 -0.08", "S 1.54 -2.68 1.54", "S 1.58 -2.75 -1.59", "S -3.09 0.01 1.54", "S -3.17 0.01 -1.59"], "landing_from_below": ["Cd 1.86 1.07 -4.59", "W 3.15 -1.82 -0.02", "W 1.52 0.88 -0.08", "S 3.09 0.01 1.53", "S 3.17 0.01 -1.59", "W 4.74 0.92 0.00", "W -1.52 0.88 -0.08", "O 0.00 0.00 1.00", "S 0.00 0.00 -1.74", "S -1.55 2.68 1.53", "S -1.60 2.74 -1.59", "W 0.00 3.64 -0.02", "S 1.55 2.68 1.53", "S 1.60 2.74 -1.59", "W 3.16 3.64 0.00", "S 4.74 2.74 1.57", "W -3.15 -1.82 -0.02", "S -1.54 -2.68 1.53", "S -1.57 -2.75 -1.59", "W 1.57 -4.56 0.00", "W 0.00 -1.76 -0.08", "S 1.54 -2.68 1.53", "S 1.57 -2.75 -1.59", "S -3.09 0.01 1.53", "S -3.17 0.01 -1.59"], "top_of_the_path": ["Cd 1.07 0.23 -0.10", "W 3.16 -1.85 -0.01", "W 2.93 1.81 0.01", "S 3.35 -0.01 1.58", "S 3.40 0.00 -1.59", "W 5.12 0.68 0.02", "W -1.76 0.69 -0.11", "O -0.57 -0.39 1.06", "S -0.48 -0.33 -1.90", "S -1.48 2.53 1.50", "S -1.51 2.64 -1.56", "W 0.07 3.67 0.01", "S 1.71 3.07 1.63", "S 1.73 3.09 -1.61", "W 3.18 4.23 0.03", "S 4.69 2.72 1.52", "W -3.32 -1.93 -0.07", "S -1.76 -2.86 1.54", "S -1.81 -2.96 -1.67", "W 1.53 -4.54 -0.01", "W -0.30 -2.03 -0.13", "S 1.44 -2.67 1.49", "S 1.52 -2.76 -1.59", "S -3.29 -0.11 1.52", "S -3.38 -0.09 -1.64"]}, "run_times": ["relaxation with r²SCAN+rVV10 in our DFT code (3 atoms): 5 s on 8 vCPUs (AMD EPYC).", "starting structures, relaxed by the learned potential PET-MAD-S 1.6 (81 atoms): 51 s on 4 vCPUs (AMD EPYC).", "r²SCAN+rVV10 relaxations in our DFT code, with searches for lower electronic states, 14 runs (81 to 82 atoms): 87 to 909 s each on 16 vCPUs (AMD EPYC, Intel Xeon).", "a search for resting places and paths, by the learned potential PET-MAD-S 1.6 (82 atoms): 1,078 s on 8 vCPUs (AMD EPYC).", "r²SCAN+rVV10 climbing elastic band in our DFT code, with a search for lower electronic states at its top, 3 runs (82 atoms): 673 to 1,278 s each on 16 vCPUs (AMD EPYC, Intel Xeon).", "single points in our DFT code, with searches for lower electronic states, by r²SCAN+rVV10, rev-vdW-DF2, RPBE, 5 runs (1 to 82 atoms): 30 to 1,400 s each on 16 vCPUs (AMD EPYC, Intel Xeon).", "HSE06+rVV10 single point in our DFT code, started from r²SCAN+rVV10's, with searches for lower electronic states, 4 runs (1 to 82 atoms): 18 to 53 s each on one H100.", "single points in our DFT code, with searches for lower electronic states, by r²SCAN+rVV10 (81 atoms): 497 s on 16 vCPUs (Intel Xeon).", "HSE06+rVV10 single point in our DFT code, started from r²SCAN+rVV10's, with searches for lower electronic states (81 atoms): 33 s on one H200.", "r²SCAN+rVV10 relaxation of the solid metal in our DFT code (2 atoms): 16 s on 8 vCPUs (Intel Xeon)."]}